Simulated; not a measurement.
{"series": "surface segregation, as the top layers change (dopant: Te; crystal: Si; face: (001)-2×1; cover: none)", "what_changes": "the top layers", "about": "These values are gathered from the members' own records, and the series may have further members that aren't given here. A pair of members is compared in the methods that have both. The methods disagree on it if two put it in opposite orders, each by more than any stated margin, and it's otherwise too close to tell if one is within that margin. Signs are counted likewise. A percentage is null where the mean size is within the margin. Agreement between methods doesn't show that they're right.", "quantities": [{"quantity": "the segregation energy from a deep layer to the lowest site in the outermost layer of the atoms that it replaces, with any cover left in place, in eV", "methods_and_checks": ["Plane-wave PAW DFT on slabs in the DFT code, with no zero-point terms. The structures were relaxed with r²SCAN+rVV10, and any other method is a single point on those. This sort of step missed our check against measurements. Against 6 measured segregation enthalpies on Si(001) and Ge(001), r²SCAN+rVV10 was off by 0.29 eV on average (53% of their mean size), and too low in 4. On the same structures the error was 0.30 eV (53%) in HSE06-D3(BJ), 0.26 eV (47%) in rev-vdW-DF2, 0.28 eV (51%) in RPBE. Of 9 differences over 0.3 eV between those cases, r²SCAN+rVV10 had the right sign in 8, and was off by 0.39 eV (72%) on average. The references are all one laboratory's, from growth that may not have reached equilibrium, and no compound was checked. RPBE has no dispersion term, so can put a state that dispersion binds, as it does a large adsorbed molecule, far too high. The methods' agreement is therefore also counted without it. "], "members": [{"member": "the crystal's own", "note": "Its own record lists a doubt. On a finer k-mesh, r²SCAN+rVV10 gives -3.34 eV. The program warned of one of its states in HSE06-D3(BJ).", "r²SCAN+rVV10": -3.42, "HSE06-D3(BJ)": -3.53, "rev-vdW-DF2": -3.2, "RPBE": -3.28}, {"member": "with its top layer of As, where the dopant replaces only Si, whose outermost layer is the buried second one", "note": "Its own record lists a doubt.", "r²SCAN+rVV10": -0.88, "HSE06-D3(BJ)": -0.89, "rev-vdW-DF2": -0.86, "RPBE": -0.86}, {"member": "with its top layer of Ge, where the dopant replaces only Si, whose outermost layer is the buried second one", "note": "Its own record lists a doubt. The program warned of one of its states in HSE06-D3(BJ).", "r²SCAN+rVV10": -1.79, "HSE06-D3(BJ)": -1.93, "rev-vdW-DF2": -1.76, "RPBE": -1.82}, {"member": "with its top layer of P, where the dopant replaces only Si, whose outermost layer is the buried second one", "note": "Its own record lists a doubt.", "r²SCAN+rVV10": -1.25, "HSE06-D3(BJ)": -1.26, "rev-vdW-DF2": -1.19, "RPBE": -1.21}, {"member": "with its top layer of Sb, where the dopant replaces only Si, whose outermost layer is the buried second one", "note": "Its own record lists a doubt. On a finer k-mesh, r²SCAN+rVV10 gives -0.74 eV. The program warned of one of its states in HSE06-D3(BJ).", "r²SCAN+rVV10": -0.78, "HSE06-D3(BJ)": -0.81, "rev-vdW-DF2": -0.79, "RPBE": -0.82}, {"member": "with its top two layers of Ge, where the dopant replaces only Si, whose outermost layer is the buried third one", "note": "Its own record lists a doubt. The program warned of one of its states in HSE06-D3(BJ).", "r²SCAN+rVV10": -1.26, "HSE06-D3(BJ)": -1.34, "rev-vdW-DF2": -1.29, "RPBE": -1.35}], "agreement": {"margin": 0.03, "all methods but RPBE": {"on_each_member's_sign": {"agree": 6, "disagree": 0}, "on_each_pair's_order": {"agree": 14, "disagree": 0, "too_close_to_tell": 1}}, "all methods": {"on_each_member's_sign": {"agree": 6, "disagree": 0}, "on_each_pair's_order": {"agree": 14, "disagree": 0, "too_close_to_tell": 1}}, "HSE06-D3(BJ) against r²SCAN+rVV10": {"on_each_member's_sign": {"agree": 6, "disagree": 0}, "on_each_pair's_order": {"agree": 14, "disagree": 0, "too_close_to_tell": 1}, "mean_difference": -0.0633, "mean_absolute_difference_as_percent_of_the_mean_size": 4.1, "mean_absolute_difference_in_changes_between_members_as_percent_of_their_mean_size": 6.3}, "rev-vdW-DF2 against r²SCAN+rVV10": {"on_each_member's_sign": {"agree": 6, "disagree": 0}, "on_each_pair's_order": {"agree": 14, "disagree": 0, "too_close_to_tell": 1}, "mean_difference": 0.0483, "mean_absolute_difference_as_percent_of_the_mean_size": 3.9, "mean_absolute_difference_in_changes_between_members_as_percent_of_their_mean_size": 9.2}, "RPBE against r²SCAN+rVV10": {"on_each_member's_sign": {"agree": 6, "disagree": 0}, "on_each_pair's_order": {"agree": 14, "disagree": 0, "too_close_to_tell": 1}, "mean_difference": 0.00667, "mean_absolute_difference_as_percent_of_the_mean_size": 3.8, "mean_absolute_difference_in_changes_between_members_as_percent_of_their_mean_size": 9.0}}}, {"quantity": "the segregation energy from a deep layer to the lowest site in the second outermost layer of the atoms that it replaces, with any cover left in place, in eV", "methods_and_checks": ["Plane-wave PAW DFT on slabs in the DFT code, with no zero-point terms. The structures were relaxed with r²SCAN+rVV10, and any other method is a single point on those. This sort of step missed our check against measurements. Against 6 measured segregation enthalpies on Si(001) and Ge(001), r²SCAN+rVV10 was off by 0.29 eV on average (53% of their mean size), and too low in 4. On the same structures the error was 0.30 eV (53%) in HSE06-D3(BJ), 0.26 eV (47%) in rev-vdW-DF2, 0.28 eV (51%) in RPBE. Of 9 differences over 0.3 eV between those cases, r²SCAN+rVV10 had the right sign in 8, and was off by 0.39 eV (72%) on average. The references are all one laboratory's, from growth that may not have reached equilibrium, and no compound was checked. RPBE has no dispersion term, so can put a state that dispersion binds, as it does a large adsorbed molecule, far too high. The methods' agreement is therefore also counted without it. "], "members": [{"member": "the crystal's own", "note": "Its own record lists a doubt. On a finer k-mesh, r²SCAN+rVV10 gives -1.33 eV. The program warned of one of its states in HSE06-D3(BJ).", "r²SCAN+rVV10": -1.41, "HSE06-D3(BJ)": -1.55, "rev-vdW-DF2": -1.17, "RPBE": -1.23}, {"member": "with its top layer of As, where the dopant replaces only Si, whose outermost layer is the buried second one", "note": "Its own record lists a doubt.", "r²SCAN+rVV10": -0.09, "HSE06-D3(BJ)": -0.06, "rev-vdW-DF2": -0.12, "RPBE": -0.14}, {"member": "with its top layer of Ge, where the dopant replaces only Si, whose outermost layer is the buried second one", "note": "Its own record lists a doubt. The program warned of one of its states in HSE06-D3(BJ).", "r²SCAN+rVV10": -0.99, "HSE06-D3(BJ)": -1.09, "rev-vdW-DF2": -0.75, "RPBE": -0.84}, {"member": "with its top layer of P, where the dopant replaces only Si, whose outermost layer is the buried second one", "note": "Its own record lists a doubt. The program warned of one of its states in HSE06-D3(BJ).", "r²SCAN+rVV10": -0.32, "HSE06-D3(BJ)": -0.32, "rev-vdW-DF2": -0.29, "RPBE": -0.31}, {"member": "with its top layer of Sb, where the dopant replaces only Si, whose outermost layer is the buried second one", "note": "Its own record lists a doubt. On a finer k-mesh, r²SCAN+rVV10 gives -0.2 eV. The program warned of one of its states in HSE06-D3(BJ).", "r²SCAN+rVV10": -0.24, "HSE06-D3(BJ)": -0.38, "rev-vdW-DF2": -0.27, "RPBE": -0.28}, {"member": "with its top two layers of Ge, where the dopant replaces only Si, whose outermost layer is the buried third one", "note": "Its own record lists a doubt. The program warned of one of its states in HSE06-D3(BJ).", "r²SCAN+rVV10": -1.08, "HSE06-D3(BJ)": -1.08, "rev-vdW-DF2": -0.95, "RPBE": -0.93}], "agreement": {"margin": 0.03, "all methods but RPBE": {"on_each_member's_sign": {"agree": 6, "disagree": 0}, "on_each_pair's_order": {"agree": 13, "disagree": 1, "too_close_to_tell": 1}}, "all methods": {"on_each_member's_sign": {"agree": 6, "disagree": 0}, "on_each_pair's_order": {"agree": 13, "disagree": 1, "too_close_to_tell": 1}}, "HSE06-D3(BJ) against r²SCAN+rVV10": {"on_each_member's_sign": {"agree": 6, "disagree": 0}, "on_each_pair's_order": {"agree": 13, "disagree": 1, "too_close_to_tell": 1}, "mean_difference": -0.0583, "mean_absolute_difference_as_percent_of_the_mean_size": 9.9, "mean_absolute_difference_in_changes_between_members_as_percent_of_their_mean_size": 14.0}, "rev-vdW-DF2 against r²SCAN+rVV10": {"on_each_member's_sign": {"agree": 6, "disagree": 0}, "on_each_pair's_order": {"agree": 14, "disagree": 0, "too_close_to_tell": 1}, "mean_difference": 0.0967, "mean_absolute_difference_as_percent_of_the_mean_size": 16.9, "mean_absolute_difference_in_changes_between_members_as_percent_of_their_mean_size": 23.1}, "RPBE against r²SCAN+rVV10": {"on_each_member's_sign": {"agree": 6, "disagree": 0}, "on_each_pair's_order": {"agree": 14, "disagree": 0, "too_close_to_tell": 1}, "mean_difference": 0.0667, "mean_absolute_difference_as_percent_of_the_mean_size": 14.0, "mean_absolute_difference_in_changes_between_members_as_percent_of_their_mean_size": 19.0}}}]}